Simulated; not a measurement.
{"formula": "Na2BaTa2O7", "space_group": "I4/mmm", "property": "refractive index and optical absorption", "method": {"name": "r²SCAN by independent particles, moved to HSE06's gap, without excitons, local fields, phonons or spin–orbit coupling", "program": "dft", "known_error": "In our tests on 54 crystals with direct gaps over 1.2 eV, it missed the refractive index measured below the gap by 3% on average, while Abbe numbers were about a quarter too high, and absorption near the edge was often only half the measured."}, "notes": ["The onsets share the error of HSE06's gap. In our tests on 25 oxides of early transition metals to which it gave 2 to 4 eV, HSE06 missed the measured gap, mostly an edge of absorption, by 0.4 eV on average, and was usually too wide.", "The remaining notes are on the crystal's structure and ground state.", "The gap in r²SCAN is typically 20 to 30% too narrow, by our tests."], "caution": "Some of these results are doubtful; see the notes after them.", "structure": {"cell": {"a": 3.986, "c": 20.611}, "sites": [["Na", "4e", 0, 0, 0.1957], ["Ba", "2a", 0, 0, 0], ["Ta", "4e", 0, 0, 0.3935], ["O", "2b", 0, 0, 0.5], ["O", "4e", 0, 0, 0.3047], ["O", "8g", 0, 0.5, 0.0984]], "relaxed_in": "r²SCAN", "starting_structure": "a calculated one, made by putting other elements into a structure from the Materials Project or the Crystallography Open Database and relaxing it with the learned potential PET-OMat"}, "values": {"refractive_index_at_long_wavelengths": 1.96, "electronic_permittivity": 3.86, "refractive_index_at_589_nm": 2.01, "refractive_index_at_589_nm_by_polarisation": {"across c": 1.99, "along c": 2.04}, "birefringence_at_long_wavelengths": 0.041, "birefringence_at_589_nm": 0.041, "abbe_number": 31, "onset_of_direct_absorption_at_1_per_μm_eV": 4.81, "onset_above_band_gap_eV": 1.25, "onset_of_direct_absorption_at_10_per_μm_eV": 5.0, "direct_absorption_at_589_nm_per_μm": 0, "efficiency_of_an_ideal_solar_cell_0.5_μm_thick_by_direct_absorption_percent": 0.0}, "ground_state": {"method": "r²SCAN", "program": "dft", "energy_above_hull_meV_per_atom": 27, "magnetic_order": "none"}, "notes_on_the_results": {"notes": ["Every transition is moved up by 1.01 eV, which makes the least direct gap 3.91 eV, as in HSE06. The band gap in HSE06 is 3.56 eV, and without phonons nothing is absorbed between the two.", "The transition across r²SCAN's least direct gap, at Γ, is weak: its Kane energy 2|p|²/m is 0.03 eV, as a mean over polarisations (0.04 across c and 0.00 along c). That is summed over the 2 transitions within about 0.03 eV of the lowest. The first transition at that point whose mean Kane energy is 1 eV or more lies 0.89 eV higher.", "Direct absorption that is under 1 per μm, but can still matter in a thick piece, begins at the least direct gap of 3.91 eV.", "Some polarisation reaches 1 per μm at 4.80 eV, and at 5.57 eV all of them do, a spread of 0.77 eV. By axis, it is first reached at 4.80 eV across c and 5.57 eV along c.", "Up to 11 eV, the mean ε₂, smoothed by 0.1 eV, has a peak of 5.9 at 7.2 eV.", "Spin–orbit coupling, which is left out, narrows the least direct gap by 0.07 eV, and may move the onsets by as much."]}, "run_times": {"this_property": ["HSE06 single point with band energies (12 atoms, 64 k-points, bands at 2 k-points): 14 s on 16 vCPUs (AMD EPYC).", "r²SCAN single point with independent-particle optics (12 atoms, 100 k-points, 50-point k-mesh for the optics, 99 bands, k·p interpolation between the k-points): 38 s on 4 vCPUs (AMD EPYC).", "r²SCAN single point with independent-particle optics (12 atoms, 100 k-points, 1 k-point for the optics, 35 empty bands): 10 s on 4 vCPUs (AMD EPYC).", "Together these used 6.9 vCPU-minutes."]}}